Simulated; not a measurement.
{"formula": "TmMn2", "space_group": "P6_3/mmc", "property": "altermagnetism and spin splitting", "method": {"name": "r²SCAN", "program": "our DFT code", "known_error": "Its classing of a given order agreed with a second analysis for all 137 antiferromagnets in our tests, so it is as sure as the calculated order and structure."}, "notes": ["The class leaves out the moments of the 4f electrons that are held in the core, and so holds only while those have no order of their own.", "The remaining notes are on the crystal's structure and ground state.", "A real form can lie above another if it is made at high pressure or temperature. DFT can also misrank two forms, as r²SCAN puts rutile above anatase, and hcp Co above bcc.", "Tm is calculated as trivalent, with its 4f electrons held in the core, so their moment and levels are left out. Its PAW file is pslibrary's, regenerated with an added f projector that was set by agreement with VASP.", "r²SCAN can give a metal moments that are too large, or that the real one lacks, and can choose the wrong order.", "r²SCAN's large moments on Mn made several metals' volumes over 5% too large in our tests."], "caution": "The crystal's structure or ground state is in some doubt; see the notes after the results.", "structure": {"cell": {"a": 5.459, "c": 8.935}, "sites": [["Tm", "4f", "1/3", "2/3", 0.0622], ["Mn", "2a", 0, 0, 0], ["Mn", "6h", 0.832, 0.664, 0.25]], "relaxed_in": "r²SCAN", "starting_structure": "a calculated one from the Materials Project"}, "values": {"is_altermagnet_without_4f_moments": false, "largest_spin_moment_within_a_sphere_without_4f_moments_μB": 3.81, "best_other_order_less_best_altermagnet_meV_per_magnetic_atom": -61}, "ground_state": {"method": "r²SCAN", "program": "our DFT code", "energy_above_hull_meV_per_atom": 10, "magnetic_order_without_4f_moments": "antiferromagnetic"}, "notes_on_the_results": {"notes": ["In the calculated order, spins are opposed in 2/3 of the Mn2–Mn2 pairs at 2.71 Å and in 2/3 of the Mn1–Mn2 pairs at 2.74 Å. An element's sites are numbered as they come in the structure. The real crystal's pattern can be another.", "It isn't an altermagnet, since a translation takes one spin's atoms to the other's, which makes the two spins' bands the same at every k-point. Of the orders that were searched, the best altermagnet lies 61 meV per Mn higher. That compares the best order of each sort on the structure and k-points of the search's rougher runs, and so leaves out what each gains by relaxing.", "The remaining notes are on the crystal's structure and ground state.", "The crystal lies 10 meV per atom above another structure of this formula, one built by analogy with a form of TmFe₂, in space group Fd-3m.", "A non-collinear magnetic order, of which none was calculated, is likely to be lower.", "In its magnetic order, a distortion strains the crystal by up to 0.5% and shifts atoms by up to 0.10 Å, which is averaged out in the structure that is given."]}}